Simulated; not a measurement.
{"formula": "InGa3P4", "space_group": "P-43m", "property": "doping limits", "method": {"name": "r²SCAN supercells of the charged native defects, at one k-point, corrected for their size, and set against HSE06's band edges", "program": "VASP 6.6.1, with our DFT code for the band edges and the permittivity, and pydefect 0.10.1 for the correction", "known_error": "Where two crystals' limits differed by 0.75 eV or more, the one with the lower value had reached the higher measured carrier density in 26 of 26 p-type pairs, mostly against three oxides, and 36 of 47 n-type ones, and in wide gaps the limits can be too hopeful by 0.7 eV or more."}, "notes": ["The limits are from vacancies of In, Ga and P; interstitial In, Ga and P; the antisites P on Ga, P on In, Ga on P, Ga on In, In on P and In on Ga. Net charges are in brackets, with any spin. With its electrons paired, each is taken at its usual charges, or, if it has none, at growing charges of both signs, up to one that is too great for it, and beyond 4 only as far as its ions' full charges lead. Unpaired electrons are tried where one of those states has a level for them. A listed state needn't be the defect's stable one anywhere in the gap, and at a high charge may include carriers that the host traps beside it. The supercell has 48 atoms, and its images lie 9.6 Å apart. There, at one mean-value k-point, away from Γ, VASP relaxed 57 defect structures with PBEsol, and then, with r²SCAN, each defect's best at each charge that it held. A relaxation stops, often at its first step in the second functional, once it is predicted to gain under 4 meV more in the first or 8 meV in the second, and that gain is counted. One that runs out of steps may have up to 50 meV left. The size correction (after Kumagai and Oba) uses a static permittivity of 11.9.", "A limit is the Fermi level at which the first of these native defects costs nothing, and says nothing of whether a dopant dissolves or is shallow.", "The remaining notes are on the crystal's structure and ground state.", "The gap in r²SCAN is typically 20 to 30% too narrow, by our tests."], "structure": {"cell": {"a": 5.566}, "sites": [["In", "1a", 0, 0, 0], ["Ga", "3c", 0, 0.5, 0.5], ["P", "4e", 0.2602, 0.2602, 0.2602]], "relaxed_in": "r²SCAN", "starting_structure": "an ordered model of a disordered alloy, made by putting other elements into a structure from the Materials Project or the Crystallography Open Database and relaxing it with the learned potential PET-OMat"}, "values": {"host_band_gap_eV": 2.04, "p_type_limit_above_valence_band_eV": -0.5, "n_type_limit_below_conduction_band_eV": -0.24, "growth_for_these_limits": "the best for each doping"}, "ground_state": {"method": "r²SCAN", "program": "our DFT code", "energy_above_hull_meV_per_atom": 25, "magnetic_order": "none"}, "repeats": [{"of": "the study of doping limits", "report": ["With r²SCAN, our DFT code recomputed the defects that set a limit in VASP, or come within 0.15 eV of that, on VASP's structures, with its own PAW files and elemental energies. The conditions of growth, the permittivity and HSE06's shift of the band edges weren't recomputed. Our DFT code's orbitals weren't examined, so VASP's runs decide which states count, and which of them move with a band edge. VASP's values are in brackets. Counted from its band edge into the gap, the p-type limit is −0.50 eV (−0.50) and the n-type limit is −0.24 eV (−0.24)."], "run_times": {"this_calculation": ["Our DFT code, r²SCAN single point, 8 runs (1 k-point): from 13 s (48 atoms) to 16 s (48 atoms, charged cell) on 4 vCPUs (AMD EPYC), summing to 2.0 min.", "pydefect, finite-size charge corrections, 7 runs: 2 to 3 s each on 4 vCPUs (Intel Xeon), summing to 15 s.", "Together these used 8.9 vCPU-minutes."]}}], "notes_on_the_results": {"notes": ["Aligned by the mean electrostatic potential, HSE06's valence-band top lies 0.25 eV below r²SCAN's, and its conduction-band bottom 0.20 eV above r²SCAN's, whose gap is 1.59 eV with the supercell's settings. The chemical potentials are bounded by the crystal's competing phases, calculated in our DFT code with r²SCAN at 0 K. Any lower form of its own formula is ignored. These energies put the crystal 25 meV per atom above its competing phases of other formulas, which is within the functional's error, so it is taken as level with them, which narrows the chemical potentials' range or fixes them.", "p-type limit: −0.50 eV, counted from the valence-band top into the gap, and so inside the band. Only with the Fermi level there would interstitial Ga (3+) and P on In (2+) cost nothing. This is with chemical potentials, counted from the elements at 0 K, of −0.04 eV for In, −0.33 eV for Ga and −0.72 eV for P, in equilibrium with solid GaP from the Materials Project and solid InP from the Materials Project.", "In that growth, with the Fermi level at the valence-band top, the formation energies, in the order in which the donors would pin it, are 1.51 eV for interstitial Ga (3+), 1.01 eV for P on In (2+), 1.55 eV for the P vacancy (3+), 1.43 eV for P on Ga (2+), 2.20 eV for interstitial In (3+), 1.70 eV for the P vacancy (2+, spin 1/2), 1.92 eV for interstitial Ga (2+, spin 1/2), 3.18 eV for interstitial P (3+), 4.25 eV for interstitial P (4+, spin 1/2), 2.65 eV for interstitial In (2+, spin 1/2), 1.65 eV for the P vacancy (+), 3.60 eV for interstitial P (2+, spin 1/2), 2.13 eV for P on In (+, spin 1/2), 2.36 eV for interstitial Ga (+), 2.39 eV for P on Ga (+, spin 1/2), 3.41 eV for interstitial In (+) and 3.45 eV for interstitial P (+). Where a defect costs more at a greater charge, by these energies it never takes that charge with the Fermi level in the gap. Interstitial Ga (3+) has 4 P at 2.34 Å.", "n-type limit: −0.24 eV, counted from the conduction-band bottom into the gap, and so inside the band. Only with the Fermi level there would the Ga vacancy (3−) and Ga on P (2−) cost nothing. By HSE06's edges that is too near the edge to tell whether n-type doping is hindered. This is with chemical potentials, counted from the elements at 0 K, of −0.09 eV for In, −0.39 eV for Ga and −0.66 eV for P, in equilibrium with solid GaP from the Materials Project and solid InP from the Materials Project.", "In that growth, with the Fermi level at the conduction-band bottom, the formation energies, in the order in which the acceptors would pin it, are 0.72 eV for the Ga vacancy (3−), 0.48 eV for Ga on P (2−), 0.88 eV for the In vacancy (3−), 1.04 eV for the P vacancy (3−), 1.17 eV for In on P (2−), 1.37 eV for the P vacancy (2−, spin 1/2), 1.61 eV for the Ga vacancy (2−, spin 1/2), 1.78 eV for the In vacancy (2−, spin 1/2), 1.16 eV for Ga on P (−, spin 1/2), 1.62 eV for In on P (−, spin 1/2), 1.84 eV for the P vacancy (−), 5.86 eV for interstitial P (3−) and 3.33 eV for interstitial P (−). Where a defect costs more at a greater charge, by these energies it never takes that charge with the Fermi level in the gap. Around the Ga vacancy (3−), its 4 nearest P (at first 2.38 Å away) move about 0.15 Å inwards.", "Interstitial P (2−), Ga on In (2−), Ga on In (−), In on Ga (2−) and In on Ga (−) are left out, since each doesn't hold that charge here, and gives electrons to the conduction band or to distant atoms. Whether a defect holds a charge was tested only in PBEsol or r²SCAN, so a state that is left out might be held with the Fermi level between r²SCAN's band edge and HSE06's. The n-type limit lies beyond r²SCAN's own band edge, so such a state could pin the Fermi level sooner. A hole or an electron in a wide orbital that is made of a band's own states is taken to move with that band's edge from r²SCAN to HSE06. The formation energies above include that change, which is 0.25 eV for interstitial P (4+, spin 1/2)."]}, "run_times": {"this_property": ["Our DFT code, r²SCAN single point (8 atoms, 54 k-points): 6 s on 4 vCPUs (AMD EPYC).", "Our DFT code, HSE06 single point with band energies (8 atoms, 54 k-points, bands at 1 k-point): 13 s on 16 vCPUs (AMD EPYC).", "Our DFT code, r²SCAN single point with band energies (8 atoms, 108 k-points, bands at 4 k-points): 6 s on 4 vCPUs (AMD EPYC).", "Our DFT code, r²SCAN DFPT Γ-point phonons, permittivity and Born charges with their ground state (8 atoms, 5×5×5 k-mesh, 7×7×7 k-mesh for the density and further k-points of its own for the field's response): 20 s on 16 vCPUs (AMD EPYC).", "pydefect, finite-size charge corrections, 87 runs: 2 to 3 s each on 4 vCPUs, summing to 3.0 min.", "Its runs, timed or not, include those on the perfect crystal, and any on an element, but not those behind its hull of competing phases."]}}